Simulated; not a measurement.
{"formula": "RbTlPuF6", "space_group": "P-31c", "property": "electric field gradients and quadrupole couplings", "method": {"name": "r²SCAN+U (U = 1 eV on Pu)", "program": "dft", "known_error": "In our tests on 74 crystals, none a known magnet or with a U, 83 quadrupole couplings lay typically 10% from the measured ones, but small ones can be far off, and in four salts with nearly degenerate d orbitals Fe's Mössbauer splittings were mostly 1.6 to 3 times too large."}, "notes": ["The gradients are for atoms at rest. Vzz is the tensor's principal value of largest size. A coupling is the size of eQVzz/h, for the isotope's tabulated quadrupole moment Q (Stone, IAEA, INDC(NDS)-0833, 2021).", "Spin–orbit coupling is left out, which can move the gradients at and beside Tl and Pu. In our tests it moved some heavy elements' by next to nothing, and Bi's in Bi₂Se₃ by over half.", "We haven't compared a gradient at Tl with measurement, so the known error doesn't cover it.", "The remaining notes are on the crystal's structure and ground state.", "With spin–orbit coupling a gap in r²SCAN+U is usually too narrow, so it needn't be nearer the real one than the gap without.", "r²SCAN+U can choose the wrong magnetic order, or give one to a crystal that really has none."], "caution": "Some of these results are doubtful; see the notes after them.", "structure": {"cell": {"a": 6.943, "c": 8.974}, "sites": [["Rb", "2c", "1/3", "2/3", 0.25], ["Tl", "2b", 0, 0, 0], ["Pu", "2d", "2/3", "1/3", 0.25], ["F", "12i", 0.0714, 0.3993, 0.6226]], "relaxed_in": "r²SCAN+U (U = 1 eV on Pu)", "starting_structure": "a calculated one from the Alexandria database"}, "values": {"sites": {"Rb": {"Vzz_1e21_V_per_m2": 3.74, "asymmetry": 0.28, "Vzz_axis": "along c", "isotope": "87Rb", "quadrupole_coupling_size_MHz": 12.1, "highest_NQR_line_MHz": 6.11}, "Tl": {"Vzz_1e21_V_per_m2": 9.88, "asymmetry": 0.16}, "Pu": {"Vzz_1e21_V_per_m2": null}, "F": {"Vzz_1e21_V_per_m2": 3.92, "asymmetry": 0.21}}}, "ground_state": {"method": "r²SCAN+U", "program": "dft", "energy_above_hull_meV_per_atom": 81, "magnetic_order": "ferromagnetic", "kind_of_order_is_decided_in_this_method": false}, "notes_on_the_results": {"notes": ["In 10²¹ V/m², Vzz comes out as −44.5 (asymmetry 0.89) at Pu. That isn't given as a value, since the f shell may be partly filled, and this calculation can't be relied on for which of its orbitals are filled.", "The gradients are those of the magnetic state, whose order, uneven filling of the orbitals or slight distortion can give a site a gradient or an asymmetry that the structure's symmetry forbids. Where it makes a site's atoms differ, the largest is given. Vzz runs from +3.36 to +3.92 at F. An NQR line leaves out the hyperfine field of that order, which would split it.", "Where the asymmetry is near 1, Vzz's sign and axis say little.", "The remaining notes are on the crystal's structure and ground state.", "The ground state's moments on plutonium are the spins alone, without the orbital moments that spin–orbit coupling brings. The real moments on plutonium, and their order, may be quite different, or they may vanish.", "The magnetic order is undecided, since the lowest states are too close to rank with confidence.", "The gap depends on the order: in r²SCAN+U and on the same k-points, another state, with opposed spins and no net moment, has a gap that is 0.07 eV wider.", "An order of the f orbitals strains the crystal by up to 1.6% and shifts atoms by up to 0.04 Å, which is averaged out in the structure that is given.", "The electrons with a U may settle in several states, and this is the lowest that a search found in this cell. An order of f orbitals can distort a crystal far more here than it really does."]}, "run_times": {"this_property": ["r²SCAN+U single point with electric field gradients (18 atoms, 128 k-points, spin-polarised): 43 s on 16 vCPUs (Intel Xeon)."]}}